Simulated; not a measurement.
{"formula": "BaCu2S2", "space_group": "Pnma", "property": "core-level binding energy in X-ray photoemission", "of": {"line": "S 2p3/2"}, "method": {"name": "HSE06 without the valence electrons' spin–orbit coupling, with a core electron taken out of one atom in a supercell of 60 atoms, and the valence electrons relaxed (ΔSCF)", "program": "dft", "known_error": "In our tests without moments, this calculation in HSE06 missed 25 measured lines of B to Ti by 0.45 eV on average, mostly on the low side."}, "notes": ["The hole leaves the supercell charged. The DFT code adds 0.24 eV for its periodic images, with the electrons' permittivity of 7.5 to 8.6 that it gives in r²SCAN.", "Counted from the valence band's top, an energy tells as much of that top as of the atom's charge, and a spectrum that is counted from the Fermi level would lie higher.", "The sites of S are numbered as the structure lists them, and a value without a site is the mean over its atoms.", "The energies are the calculation's own, with no measured line to set their scale. In the supercell, the DFT code's search for a lower state of the electrons was off. Satellites, vibrations and surfaces are left out.", "The remaining notes are on the crystal's structure and ground state.", "A real form can lie above another if it is made at high pressure or temperature. DFT can also misrank two forms, as r²SCAN puts rutile above anatase, and hcp Co above bcc.", "r²SCAN puts Cu's and Ag's filled d levels too high, so such a compound's gap is typically 0.6 to 1.1 eV too narrow, and can close."], "values": {"binding_energy_from_the_valence_band_top_eV": 161.13, "binding_energy_from_the_valence_band_top_by_site_eV": {"S1": 161.03, "S2": 161.22}, "counted_from": "the valence band's top"}, "structure": {"cell": {"a": 9.238, "b": 4.026, "c": 10.356}, "sites": [["Ba", "4c", 0.2394, 0.25, 0.1759], ["Cu", "4c", 0.0567, 0.25, 0.8858], ["Cu", "4c", 0.0828, 0.25, 0.4561], ["S", "4c", 0.3433, 0.25, 0.4586], ["S", "4c", 0.4814, 0.25, 0.8332]], "relaxed_in": "r²SCAN", "starting_structure": "a measured one from the Crystallography Open Database"}, "ground_state": {"method": "r²SCAN", "program": "dft", "energy_above_hull_meV_per_atom": 9, "magnetic_order": "none"}, "notes_on_the_results": {"notes": ["The same calculation in plain r²SCAN gives a mean of 163.79 eV. Part of that difference is the core's own, and alike in all of the element's crystals.", "The remaining notes are on the crystal's structure and ground state.", "The crystal lies 9 meV per atom above another structure of this formula, one from our own calculations in space group P2_1/c."]}, "run_times": {"this_property": ["HSE06 single point (20 atoms, 24 k-points): 37 s on 16 vCPUs (AMD EPYC).", "r²SCAN DFPT permittivity and Born charges with their ground state (20 atoms, 60 k-points, 200-point k-mesh for the density and further k-points of its own for the field's response): 2.5 min on 16 vCPUs (AMD EPYC).", "pydefect, image-charge correction: 2 s on 4 vCPUs (AMD EPYC).", "HSE06 ΔSCF core-level binding energy from a ground state and a spin-polarised core-hole run, 2 runs (60 atoms, 8 k-points): 50 to 56 min each on 32 vCPUs (Intel Xeon).", "r²SCAN single point (20 atoms, 24 k-points): 12 s on 4 vCPUs (AMD EPYC).", "r²SCAN ΔSCF core-level binding energy from a ground state and a spin-polarised core-hole run, 2 runs (60 atoms, 8 k-points): 3.1 min each on 16 vCPUs (AMD EPYC).", "Together these used 59 vCPU-hours."]}}